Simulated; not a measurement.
{"formula": "CaRh2Ga", "space_group": "P6_3/mmc", "property": "optical response and colour of a metal", "method": {"name": "r²SCAN", "program": "dft", "known_error": "In our tests on 21 metals, its reflectance near 633 nm missed the measured one by 4 percentage points in the median, but by 19 to 28 in copper, TiN and AuAl₂, and in an earlier test by 38 in VN."}, "notes": ["The spectrum is that of independent particles, without local fields or spin–orbit coupling. The free electrons' damping isn't calculated, but taken as 0.1 eV. The transitions between bands are smeared by 0.1 eV, and their lifetimes, which would smooth peaks and dips, are left out.", "A reflectance is a flat surface's at normal incidence, and the colour is that of its mirror reflection in daylight. They and ε are means over polarisations. The film is free-standing and has that mean ε, and the sunlight is AM1.5G. The sphere is far smaller than the wavelength, and a value for a range is a mean over photon energy.", "The lowest plasmon is taken as the first energy at which ε₁ rises through zero with an ε₂ under 2, or under 5 if that zero is sharp. The strongest peak of energy loss can lie far higher. Over 8 eV ε₁ often grazes zero, so the plasmon can be many eV wide, and another zero could have counted. Its energy hasn't been tested against measurement."], "structure": {"cell": {"a": 5.533, "c": 15.703}, "sites": [["Ca", "2c", "1/3", "2/3", 0.25], ["Ca", "4f", "1/3", "2/3", 0.0414], ["Rh", "12k", 0.1674, 0.3348, 0.6277], ["Ga", "2a", 0, 0, 0], ["Ga", "2b", 0, 0, 0.25], ["Ga", "2d", "1/3", "2/3", 0.75]], "relaxed_in": "r²SCAN", "starting_structure": "a guess, made by putting other elements into another crystal's structure, and relaxing or resizing it with learned potentials"}, "values": {"unscreened_plasma_energy_of_free_electrons_eV": 3.31, "least_unscreened_plasma_energy_over_polarisations_eV": 2.74, "polarisation_of_plasmon_and_onset": "along c", "lowest_plasmon_eV": 10.12, "interband_onset_eV": null, "reflectance_percent": {"450 nm": 56, "550 nm": 63, "633 nm": 64, "650 nm": 65}, "permittivity_at_633_nm": {"ε1": -10, "ε2": 19}, "interband_ε2": {"0.5 eV": 71, "0.75 eV": 52, "1 eV": 46, "1.25 eV": 34, "1.5 eV": 31, "2 eV": 18, "3 eV": 7.6, "5 eV": 5.6}, "plasmonic_quality_−ε1/ε2_at_633_nm": 0.54, "colour_CIELAB": {"L*": 83, "a*": -2, "b*": 6, "C*": 6}, "sunlight_absorbed_by_an_opaque_piece_percent": 35, "daylight_through_a_10_nm_film_percent": 26, "width_of_hyperbolic_range_eV": 0.0, "absorption_of_a_small_sphere_in_water_um2_per_um3": {"400 to 700 nm": 22, "700 to 1350 nm": 4.3}, "mean_interband_ε2_from_800_to_2500_nm": 45}, "ground_state": {"method": "r²SCAN", "program": "dft", "energy_above_hull_meV_per_atom": 0, "magnetic_order": "none"}, "notes_on_the_results": {"notes": ["The free electrons' plasma energy is 3.31 eV (2.7 across c and 4.2 along c). The plasmon is given for light polarised along c, where the crystal conducts best. That polarisation's ε₁ first rises through zero at 1.25 eV, but with an ε₂ of 25 that is too damped to count as a plasmon. The lowest zero that is sharp, or has little loss, is the plasmon at 10.12 eV.", "For light polarised along c, the ε₂ of the transitions between bands is already over 1 at 0.3 eV, the lowest energy that is looked at, so no onset is given. A clear window, in which it stays under 1 just above the plasmon, is looked for only where the plasmon lies under 5 eV.", "At 633 nm, by axis, ε is −7.1 + 14i across c and −16 + 30i along c. Depending on the polarisation, it reflects 60% across c and 71% along c, a contrast of 11 points.", "The absorption of a small sphere of it in water has no strong, clear peak between 0.5 and 5 eV, but rises to 84 μm² per μm³ by 5 eV. The sphere's plasmon needs ε₁ near −3.5 and a small ε₂.", "From 5.83 eV to 8 eV, the highest that is looked at, ε₁ is negative for one polarisation and positive for another, and that is the widest of several such stretches. But to count as hyperbolic it has to be larger in size than ε₂ in both, and no such range is 0.05 eV wide. Within that stretch it comes nearest at 6.64 eV, where ε is 0.81 + 3.9i across c and −1.2 + 3.6i along c."]}, "run_times": {"this_property": ["r²SCAN single point with independent-particle optics (24 atoms, 192 k-points, 386 bands, k·p interpolation between the k-points): 2.8 min on 16 vCPUs (Intel Xeon)."]}}